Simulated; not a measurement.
{"formula": "Ba3SrTi4O12", "space_group": "I4mm", "property": "band gap's change with temperature", "method": {"name": "the non-adiabatic theory of Allen, Heine and Cardona, with r²SCAN's electrons and harmonic phonons from displaced atoms in a supercell", "program": "VASP 6.6.1, with our DFT code for the Born charges and the electronic permittivity; UPET 0.3.1 for the learned potentials; phonopy 4.13.0 to test the phonons; and our own scripts for the force constants, the longest polar waves and Fröhlich's estimate", "known_error": "In our tests on tetrahedral group IV, III–V and II–VI semiconductors, 12 slopes near 300 K were typically 12% off measurement, mostly too gentle, and 15 zero-point shifts 40% off (most against the values in Miglio et al., arXiv:2011.12765), mostly too large in size, but other crystals may err far more: in LiH the method missed nearly all of the gap's measured fall from 0 to 300 K."}, "notes": ["The phonons were calculated in one supercell, of 80 atoms and with one wave vector for its electrons, and interpolated to a mesh of 12×12×12, with a correction for longer polar waves.", "A broadening of the levels by 20 meV leaves the polar phonons' part of the slope unsure by about 20%, and usually too steep.", "The interpolation has the atoms' dipoles but not their quadrupoles, which overstates the piezoelectric coupling to sound, and can steepen the gap's fall by a few hundredths of a meV/K.", "Each shift, and each change of the cell, is from the static crystal, whose atoms are at rest. A band edge's shift is positive upward in energy. The edges' wave vectors are the ground state's, and a real or warm crystal may order its valleys otherwise. Excitons, spin–orbit coupling and the phonons' anharmonicity are left out.", "Fröhlich's binding, αħω, is what the field of the polar phonons alone would give a carrier at its band edge, and is only for comparison. Its mass is the square of the mean of √m over directions and over the edge's bands, a polar phonon's energy from the edge.", "The remaining notes are on the crystal's structure and ground state.", "The gap in r²SCAN is typically 20 to 30% too narrow, by our tests."], "caution": "Some of these results are doubtful; see the notes after them.", "values": {"slope_at_300_K_meV_per_K": null, "zero_point_shift_meV": null, "shift_at_300_K_meV": null}, "structure": {"cell": {"a": 7.912, "c": 8.123}, "sites": [["Ba", "2a", 0, 0, 0], ["Ba", "4b", 0, 0.5, 0.0006], ["Sr", "2a", 0, 0, 0.5089], ["Ti", "8c", 0.2492, 0.2492, 0.2591], ["O", "8c", 0.2466, 0.2466, 0.4848], ["O", "8d", 0.2476, 0, 0.7399], ["O", "8d", 0.2492, 0, 0.2408]], "relaxed_in": "r²SCAN", "starting_structure": "an ordered model of a disordered alloy, made by putting other elements into a structure from the Materials Project or the Crystallography Open Database and relaxing it with the learned potential PET-OMat"}, "ground_state": {"method": "r²SCAN", "program": "our DFT code", "energy_above_hull_meV_per_atom": 6, "band_gap_eV": 2.24, "magnetic_order": "none"}, "notes_on_the_results": {"notes": ["No value is given.", "In r²SCAN a phonon branch is imaginary or nearly so between the wave vectors that were calculated.", "Either the crystal is close to a distortion or the interpolation fails, and harmonic averages can't be trusted.", "The run's numbers follow all the same, and may be far off.", "At a fixed lattice, zero-point motion moves the valence edge by +234 meV and the conduction edge by −126, and so the gap by −360.", "At 300 K these are +245, +22 and −223 meV.", "For comparison, the long-range field of polar phonons alone would bind a hole by 249 meV (α = 3.5, with ⟨√m⟩² = 1.8 electron masses), and an electron by 174 meV (α = 2.4, with ⟨√m⟩² = 0.86 electron masses).", "That is Fröhlich's αħω, with ε∞ = 5.5, an ε₀ of about 2,200, which is too large to be sure of, and a mean polar phonon of 75 meV.", "The phonons' mean energy is 39 meV.", "The atoms' root mean square displacements along one axis at 0 and 300 K are, in pm: O 5.7 and 8.6; Ti 4.0 and 7.9; Sr 4.4 and 10.0; Ba 3.3 and 7.6.", "The crystal distorts, or has imaginary modes at rest or under a slight strain, in the learned potential PET-OMAD, which relaxes the structure in place of DFT.", "The thermal expansion is left out, since in the learned potential PET-MAD, which relaxes the structure in place of DFT, the crystal's phonons, averaged over its pulls and pushes, have an imaginary mode of 120i cm⁻¹.", "It may be unstable, or turn so under a slight strain, but a potential can also invent such a mode.", "Without the expansion there are no totals.", "At a fixed lattice, the gap changes by +0.418 meV/K near 300 K.", "None of these shifts is settled.", "Halving that mesh moves the shifts at 0 and 300 K by 10 and 7 meV, and the slope by 0.01 meV/K.", "Some phonons come out imaginary or next to zero from the interpolation, and the imaginary ones are left out.", "A second run, in a wider supercell, could outlast the 20 hours that a run is given here.", "In VASP's runs for the vibrations, the gap between the wave vectors of the ground state's edges is 2.25 eV before any shift."]}, "run_times": {"this_property": ["Our DFT code, r²SCAN single point (20 atoms, 4×4×4 k-mesh): 24 s on 4 vCPUs (Intel Xeon).", "Our DFT code, r²SCAN DFPT permittivity and Born charges with their ground state (20 atoms, 4×4×4 k-mesh, further k-points of its own for the field's response): 17 s on 16 vCPUs (AMD EPYC).", "The learned potential PET-OMAD, relaxation, and quasi-harmonic phonons in supercells (20-atom unit cell): 3.8 min on 4 vCPUs (AMD EPYC).", "The learned potential PET-MAD, relaxation, and quasi-harmonic phonons in supercells (20-atom unit cell): 6.5 min on 4 vCPUs (AMD EPYC)."]}}